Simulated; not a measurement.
{"property": "XPS core-level shifts at a defect", "host": "zinc-blende GaAs", "formula": "GaAs", "space_group": "F-43m", "defect": "As on a site of Ga next to Be on a site of Ga", "symbol": "As_Ga–Be_Ga(-1)", "charge": -1, "series": ["Core-level shifts of Be in zinc-blende GaAs", "Core-level shifts of the host's atoms around a guest on a site of Ga next to As on a site of Ga in zinc-blende GaAs"], "method": "Every value is calculated by DFT, and not measured, in the plane-wave PAW program VASP 6.6.1. The cell has 216 sites, on a lattice from r²SCAN in our DFT code, with one mean-value k-point, a cutoff of 410 eV, a finer grid for the density than usual and the PAW files As_GW, Be_GW and Ga_GW. The start is the lowest state of this charge in an earlier search of many sites, shapes and spins, in r²SCAN and HSE06. Its relaxation is in the meta-GGA r²SCAN, as a closed shell. That state's bonds, charges and core levels are used to choose at most three atoms, within 5.5 Å of the defect. On that structure, r²SCAN, the screened hybrid HSE06 and the GGA PBEsol give each one's binding energy as the difference of two total energies (ΔSCF), without and with a whole core hole. Its electron leaves the cell, the valence electrons relax, and the atoms and the other core electrons are held. The hole has no spin, and there is no spin–orbit coupling. Such an energy holds a constant of the PAW file, so only its shift is given, from a reference in the same supercell. Our own code aligns each cell with the perfect one by its far atoms' core levels, and takes out the potential of a charged defect's images, as Kumagai and Oba's point charges (Phys. Rev. B 89, 195205) in the crystal's calculated static permittivity. Bader charges are from critic2, with the smooth valence density summed in the whole density's basins, so they can differ from all-electron ones. The warm-ups start from neutral atoms' density, which in a charged cell draws a harmless warning from VASP's mixer (BRMIX).", "definitions": "A positive shift is to a higher binding energy. It's that between two peaks of one sample, with one Fermi level, in the limit of few defects. A defect that moves the Fermi level also moves all the peaks together, which isn't counted. A charged defect's own potential is counted, with no screening by free carriers or by a nearby defect of the other sign. The initial-state part is from the Kohn–Sham core level in the ground state, and the screening part is the rest, which is negative where the electrons screen the hole better than at the reference. The final state is the one that an SCF with a closed shell reached, and there are no satellites, widths or intensities. Few atoms lie beside a dilute defect, so a shift doesn't show that its peak could be seen. A small v is a vacancy.", "lab_check": "This method missed its lab check, whose mark was a mean miss of 25%. On 36 shifts of a host's atom with one or two known bonds changed, r²SCAN's mean miss was 0.63 eV, or 56% of the measured shifts' mean size (59% in HSE06 and 52% in PBEsol). Of the 34 that were measured at 0.3 eV or more, it gave 33 the right sign and 1 almost no shift, but it gave the smaller shift of Si–H in silicon the wrong sign. All are lines of O, C, Si, Ge or As, so no metal's line was checked, and none was measured at a lone defect in a bulk crystal. They are of the same bond at a surface, at an interface or in a film, where its strain, screening and charge differ. Our shift was too large in 13 of the 14 where our defect was charged (mostly O–H), and too small in 15 of the 22 where it was neutral. On 6 shifts between two forms of a guest, mostly in heavily doped or implanted samples, r²SCAN's mean miss was 2.55 eV (89%), with every sign right. Most of that miss is from two shifts in SiO₂ between forms of opposite charge, which it made about 2.5 times too large.", "known_error": "In our tests in r²SCAN, a cell about twice as large moved 35 shifts at 16 charged defects by a mean 0.02 eV (1.5% of their mean size) and at most 0.08, and 12 shifts at 6 neutral ones by a mean 0.04 eV (6%) and at most 0.15, at a deep defect in silicon. A cutoff of 600 eV with harder PAW files for the light elements moved 20 shifts by a mean 0.01 eV (0.7%). Like atoms' core levels in the perfect cells differ by up to 0.04 eV, and mostly by under 0.01, so a shift of under 0.1 eV means little. Searching 61 defects again, with three times the random moves, found a lower state at 7 of their 183 stable charges (4%).", "notes": ["With one k-point, atoms that should be alike beside a deep defect in silicon can differ in their places and shifts, and the most shifted of them is the one given. This host's narrow gap probably gives it the same error.", "For Be 1s, r²SCAN's initial-state shifts are rough, and so are its screening parts. The whole shifts aren't affected.", "This PAW file for As freezes the shallow 3d shell that holds the hole, which can put its shifts off, above all beside O or F. "], "lines": [{"line": "Be 1s", "atom": "Be2", "which": "the defect's own Be", "neighbours_in_r²SCAN": "4 As at 2.29 Å", "Bader_charge_in_r²SCAN_e": 1.54, "against": "the line of Be_Ga(-1) in the same crystal", "note": "With the hole the far atoms feel only part of the charge that they do of a hole in the perfect crystal (71% in r²SCAN). So some charge may have fallen towards that hole, or another final state may lie close by, and this shift is less sure. With the hole in the reference the far atoms feel only part of the charge that they do of a hole in the perfect crystal (69% in PBEsol). So some charge may have fallen towards that hole, or another final state may lie close by, and this shift is less sure.", "shift_eV": {"r²SCAN": 0.02, "HSE06": 0.02, "PBEsol": 0.03}, "agreement_between_methods": "The three methods agree that it's within 0.1 eV of zero. They span 0.01 eV.", "alignment_and_images_included_in_r²SCAN_eV": 0.01, "reference_sites_in_r²SCAN": [{"neighbours": "4 As at 2.29 to 2.30 Å", "Bader_charge_e": 1.54}]}, {"line": "As 3d", "atom": "As1", "which": "part of the defect itself, on no site of As's own or sharing one", "neighbours_in_r²SCAN": "4 As at 2.57 to 2.64 Å", "Bader_charge_in_r²SCAN_e": 0.21, "against": "the line of As in the perfect crystal", "note": "With the hole the far atoms feel only part of the charge that they do of a hole in the perfect crystal (61% in PBEsol). So some charge may have fallen towards that hole, or another final state may lie close by, and this shift is less sure.", "shift_eV": {"r²SCAN": 0.49, "HSE06": 0.56, "PBEsol": 0.42}, "agreement_between_methods": "The three methods agree on the sign. They span 0.14 eV, or 29% of their mean size.", "parts_in_r²SCAN_eV": {"initial_state": 0.64, "screening": -0.15}, "alignment_and_images_included_in_r²SCAN_eV": -0.18, "reference_sites_in_r²SCAN": [{"neighbours": "4 Ga at 2.45 Å", "Bader_charge_e": -0.67}]}, {"line": "As 3d", "atom": "As6", "which": "of the As at and around the defect, the one with the largest negative initial-state shift, which is on or near a site of its own, 2.3 Å from the nearest part of the defect", "neighbours_in_r²SCAN": "1 Be at 2.29 Å and 3 Ga at 2.45 Å", "Bader_charge_in_r²SCAN_e": -0.9, "against": "the line of As in the perfect crystal", "shift_eV": {"r²SCAN": -0.44, "HSE06": -0.44, "PBEsol": -0.39}, "agreement_between_methods": "The three methods agree on the sign. They span 0.05 eV, or 12% of their mean size.", "parts_in_r²SCAN_eV": {"initial_state": -0.47, "screening": 0.03}, "alignment_and_images_included_in_r²SCAN_eV": -0.17, "reference_sites_in_r²SCAN": [{"neighbours": "4 Ga at 2.45 Å", "Bader_charge_e": -0.67}]}], "structure_in_r²SCAN": {"shape": "One As lies on a 4-fold site of Ga, with 4 As at 2.57 to 2.64 Å. One Be lies on a 4-fold site of Ga, with 4 As at 2.29 Å. Those two atoms are 4.01 Å apart.", "largest_force_eV_per_Å": 0.03, "triplet_above_the_closed_shell_at_this_structure_and_k_point_eV": 0.8, "nearest_and_most_shifted_atoms": {"columns": "atom, x, y and z (Å from the defect's middle), Bader charge (e), and initial-state shift (eV; As 3d, Be 1s and Ga 2p) from its own site in the perfect crystal, or for one of the defect's own atoms from its reference. The initial-state shifts of Ga are rough here, with the d shell frozen, which has moved them by up to 0.6 eV, or more than their size", "rows": ["As1 1.417 0.016 1.417 +0.21 +0.64", "Be2 -1.417 -0.016 -1.417 +1.54 +0.04", "As3 -0.129 1.365 -0.129 -0.77 -0.23", "As4 -2.743 -1.316 -0.084 -0.91 -0.45", "As5 -0.084 -1.316 -2.743 -0.91 -0.45", "As6 -2.724 1.332 -2.724 -0.90 -0.47", "As7 2.889 -1.476 -0.109 -0.56 -0.12", "As8 -0.109 -1.476 2.889 -0.56 -0.12", "As9 2.928 1.561 2.928 -0.58 -0.21", "Ga10 -4.204 -2.781 -1.382 +0.66 -0.24", "Ga11 -1.382 -2.781 -4.204 +0.66 -0.24", "Ga12 -4.193 0.040 -4.193 +0.66 -0.24", "Ga13 -1.477 -2.814 1.369 +0.66 -0.27", "Ga14 1.369 -2.814 -1.477 +0.66 -0.27", "Ga15 -4.199 -0.013 1.387 +0.66 -0.22", "Ga16 1.387 -0.013 -4.199 +0.66 -0.22"]}, "references": {"Be_Ga(-1)": "One Be lies on a 4-fold site of Ga, with 4 As at 2.29 to 2.30 Å."}, "primitive_cell_Å": ["2.8340 -2.8341 0.0000", "-2.8340 0.0000 -2.8340", "2.8340 2.8341 0.0000"], "supercell_matrix": [[3, 6, 3], [3, 0, 3], [3, 0, -3]], "nearest_image_Å": 17}, "run_times": ["r²SCAN relaxation in VASP, with core levels and a triplet's single point, 2 runs (216 atoms): 1,097 to 1,106 s each on 16 vCPUs (AMD EPYC, Intel Xeon).", "r²SCAN relaxation of the perfect cell in VASP, with core levels (216 atoms): 655 s on 16 vCPUs (AMD EPYC).", "r²SCAN single point in VASP, and its Bader charges in critic2, 3 runs (216 atoms): 847 to 1,088 s each on 16 vCPUs (AMD EPYC, Intel Xeon).", "r²SCAN single points without a core hole and with each, in VASP, from a semilocal warm-up, 3 runs (216 atoms): 1,392 to 2,091 s each on 16 vCPUs (AMD EPYC).", "HSE06 single point without a core hole, in VASP, from a semilocal warm-up, 3 runs (216 atoms): 1,531 to 1,714 s each on 16 vCPUs (AMD EPYC, Intel Xeon).", "HSE06 single point with a core hole, in VASP, from a semilocal warm-up, 5 runs (216 atoms): 1,997 to 2,892 s each on 16 vCPUs (AMD EPYC, Intel Xeon).", "PBEsol single points without a core hole and with each, in VASP, from a semilocal warm-up, 3 runs (216 atoms): 564 to 948 s each on 16 vCPUs (AMD EPYC).", "PBEsol single point without a core hole, in VASP, from a semilocal warm-up (216 atoms): 140 s on 16 vCPUs (Intel Xeon)."]}